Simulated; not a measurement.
{"formula": "RhAuZn6", "space_group": "Fmmm", "property": "orbital make-up of the electronic states", "method": {"name": "r²SCAN, with Löwdin's projections of the states", "program": "our DFT code", "known_error": "In our tests on 61 crystals, our DFT code and VASP agreed within 0.05 eV on a centre and 1 point on a share nine times in ten, but another choice of orbitals often changes a share by 10 to 60% of itself, and typically moves a centre by 0.1 eV, or by 0.3 for an early metal's d and 0.7 for a metal's p."}, "notes": ["Our DFT code projects the states on free atoms' orbitals, made orthogonal by Löwdin's method, and our own script averages over energy, so counts and shares are approximate.", "A shell's centre is the mean energy of the middle 80% of its filled states, over all its element's atoms, and its marks are the means around their 10% and 90% points. Its count includes its share of the bonds, so a formally empty shell has one too.", "In our tests against measurement (in arXiv:1505.05245 and arXiv:2007.11150), r²SCAN put the d states of Zn and Cd 1.6 to 3.2 eV too high.", "Energies are from the Fermi level, and states are counted down to −12 eV, or −17 for Zn 3d. A shell may have gaps between its marks, so its centre is a mean and needn't be a level. Weight in a distant band can pull a mark far out, and the centre too.", "Densities of states are of both spins, and are converged to about 5%, except beside narrow peaks and in dips. Those at the Fermi level are averaged over about 0.1 eV, so beside a steep edge they take in its tail.", "These states are calculated without spin–orbit coupling, which would split Au 5d."], "caution": "Some of these results are doubtful; see the notes after them.", "values": {"filled_shells": {"Rh 4d": {"electrons_per_atom": 8.8, "centre_eV": -2.26, "lower_mark_eV": -4.9, "upper_mark_eV": -1.0}, "Au 5d": {"electrons_per_atom": 9.7, "centre_eV": -5.46, "lower_mark_eV": -7.5, "upper_mark_eV": -3.6}, "Zn 3d": {"electrons_per_atom": 10.0, "centre_eV": -7.76, "lower_mark_eV": -8.4, "upper_mark_eV": -7.1}}, "states_at_the_fermi_level_per_eV_per_atom": 0.33, "mean_states_per_eV_per_atom_in_ranges_from_the_fermi_level": {"−1.5 to 0 eV": 0.4, "−0.3 to 0 eV": 0.34, "0 to 0.3 eV": 0.3, "0 to 1.5 eV": 0.27}, "shares_at_the_fermi_level_percent": {"Rh 4d": 19, "Au 5d": 3, "Zn 3d": 2, "the rest": 76}, "states_at_the_fermi_level_per_eV_per_atom_of_its_element": {"Rh 4d": 0.5, "Au 5d": 0.069, "Zn 3d": 0.009}}, "structure": {"cell": {"a": 5.704, "b": 7.441, "c": 10.778}, "sites": [["Rh", "4a", 0, 0, 0], ["Au", "4b", 0, 0, 0.5], ["Zn", "8i", 0, 0, 0.2423], ["Zn", "16j", 0.25, 0.25, 0.1235]], "relaxed_in": "r²SCAN", "starting_structure": "a calculated one from the Alexandria database"}, "ground_state": {"method": "r²SCAN", "program": "our DFT code", "energy_above_hull_meV_per_atom": 85, "magnetic_order": "none"}, "notes_on_the_results": {"notes": ["Within 1.5 eV of the Fermi level the density of states, per eV and atom and averaged over about 0.1 eV, is highest (0.57) at −1.35 eV. Within 1.5 eV of the Fermi level it is lowest (0.18) at the upper end of that range.", "The rest of the states lies in shells that aren't named, such as most elements' outer s, or in no orbital, as between the atoms. At the Fermi level it is so large that the named shells are a poor description. Most metals' empty p shells aren't projected on, so their neighbours' counts and shares take in part of that weight."]}, "run_times": {"this_property": ["Our DFT code, r²SCAN single point with density of states (8 atoms, 9×9×9 k-mesh, 16×16×16 k-mesh for the density of states): 21 s on 16 vCPUs (AMD EPYC)."]}}